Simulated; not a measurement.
{"formula": "YNiCu4", "space_group": "P-6m2", "property": "surface energy and work function", "of": {"face": "(1 0 -1 1)", "terminations": ["half a plane of Cu, with YCu2 at 0.98 Å beneath it as cut", "half a plane of Cu, with Cu at 0.48 Å and Ni at 0.98 Å beneath it as cut"]}, "method": {"name": "r²SCAN on a slab", "program": "dft", "known_error": "In our r²SCAN tests, work functions were 0.2 eV too low on average and up to 0.7 (37 faces of 16 crystals), and five elements' mean surface energies within 21% of measurement; compounds' are untested."}, "notes": ["The slab has no spin, so any moment that Ni would take up at the face is left out.", "The surface stress is rough: in our test on one face of a metal, it went from 0.8 to 1.9 N/m with the mesh and the thickness.", "The cut leaves half of one plane on each side, and a face that ends in a whole plane can have very different values.", "The cut breaks 25.8 Y–Cu (2.86 to 3.19 Å), 17.2 Cu–Cu (2.46 to 2.47 Å), 15.5 Ni–Cu (2.46 to 2.86 Å) and 3.4 Y–Ni (2.86 Å) bonds per nm², for the two new faces together.", "The slab's two sides differ, so its energy and stress are their means, and any pair of numbers is in the order of the terminations.", "The slab is bare and stoichiometric. A learned potential (PET-OMat) chose its cut and starting positions, from which r²SCAN relaxed it, with its middle held. A reconstruction may have been missed, and no other thickness was tried."], "values": {"mean_surface_energy_J_per_m2": 1.72, "work_function_eV": [3.71, 4.31], "mean_tensile_surface_stress_averaged_over_directions_N_per_m": 1.4, "outer_atoms_move_out_from_slab_middle_A": [{"Cu": -0.16}, {"Cu": -0.13}]}, "structure": {"cell": {"a": 4.948, "c": 4.016}, "sites": [["Y", "1a", 0, 0, 0], ["Ni", "1c", "1/3", "2/3", 0], ["Cu", "1e", "2/3", "1/3", 0], ["Cu", "3k", 0.4991, 0.5009, 0.5]], "relaxed_in": "r²SCAN", "starting_structure": "a guess, made by putting other elements into another crystal's structure, and relaxing or resizing it with learned potentials", "slab": {"atoms": 60, "thickness_A": 14.7, "surface_cell": {"a": 6.37, "b": 9.46, "gamma": 74.5}}}, "ground_state": {"method": "r²SCAN", "program": "dft", "energy_above_hull_meV_per_atom": 0, "magnetic_order": "none"}, "notes_on_the_results": {"notes": ["Another cut of this face gives 1.73 J/m², as the mean of its two sides."]}, "run_times": {"this_property": ["The learned potential PET-OMat, first guess at the structure, which DFT may not use (6 atoms): 8 s on 4 vCPUs (AMD EPYC).", "The learned potential PET-OMat, screening and relaxations of candidate slabs, 3 runs (at most 112 atoms): from 44 s (1 face) to 3.7 min (12 faces) on 16 vCPUs, summing to 5.3 min.", "r²SCAN relaxation in a fixed cell, 4 runs (cell with vacuum): from 19 s (24 atoms, 64 k-points, 4 steps) to 2.5 min (60 atoms, 24 k-points, 4 steps) on 16 vCPUs (AMD EPYC), summing to 4.2 min.", "r²SCAN single point, 5 runs: from 22 s (24 atoms, 121 k-points, cell with vacuum) to 3.7 min (60 atoms, 54 k-points, cell with vacuum) on 16 vCPUs (AMD EPYC), summing to 7.1 min.", "r²SCAN single point, 3 runs (6 atoms): from 19 s (2,057 k-points) to 1.9 min (2,783 k-points) on 4 vCPUs (AMD EPYC), summing to 3.8 min.", "Together these used 4.7 vCPU-hours.", "These runs were for 4 cuts of its faces together."]}}